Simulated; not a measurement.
{"formula": "Y2Si2O7", "space_group": "C2/m", "property": "point defect", "of": {"defect": "As on Si's site"}, "method": {"name": "r²SCAN supercell at one k-point, searched from several starting structures in PBEsol, relaxed in VASP, given its energies by single points in our DFT code, corrected for its size, and set against HSE06's band edges", "program": "VASP 6.6.1 for the supercells' structures, with our DFT code for their energies, our DFT code for the band edges and the permittivity, and pydefect 0.10.1 for the correction", "known_error": "Twenty donors' levels were 0.15 eV from measured ones on average, but the seven deeper than 0.1 eV were 0.4 off and the worst 1.4; formation energies were 0.5 eV off for Schottky and Frenkel pairs, nearly all in halides, and a like calculation of neutral oxygen vacancies was 0.8 eV off. All those tests but the oxygen vacancies' had VASP's energies for the supercells, and not our DFT code's. The cells weren't relaxed again in our DFT code, which would usually change the energies only slightly. A capture's relaxation and emission peak are more sensitive to that."}, "notes": ["Charges from +1 to −3 were calculated, in a supercell of 66 atoms whose images lie 9.5 Å apart. There, at one mean-value k-point, away from Γ, VASP relaxed 18 defect structures with PBEsol, and then, with r²SCAN, the best at each charge that the defect held. A relaxation stops, often at its first step in the second functional, once it is predicted to gain under 4 meV more in the first or 8 meV in the second, and that gain is counted. One that runs out of steps may have up to 50 meV left. The size correction (after Kumagai and Oba) uses a static permittivity of 8.1 to 9.4 by axis.", "The remaining notes are on the crystal's structure and ground state.", "The gap in r²SCAN is typically 20 to 30% too narrow, by our tests."], "caution": "Some of these results are doubtful; see the notes after them.", "structure": {"cell": {"a": 6.884, "b": 8.992, "c": 4.732, "beta": 101.8}, "sites": [["Y", "4g", 0, 0.3065, 0], ["Si", "4i", 0.2179, 0, 0.4128], ["O", "2c", 0, 0, 0.5], ["O", "4i", 0.3798, 0, 0.7144], ["O", "8j", 0.2357, 0.1489, 0.2224]], "relaxed_in": "r²SCAN", "starting_structure": "a measured one from the Crystallography Open Database"}, "values": {"host_band_gap_eV": 6.59, "stable_charges": [1, -1, -3], "transition_levels": [{"charges": "+1/-1", "above_valence_band_eV": 3.88, "below_conduction_band_eV": 2.72}, {"charges": "-1/-3", "above_valence_band_eV": 5.86, "below_conduction_band_eV": 0.73}], "formation_energy_with_fermi_level_at_valence_band_top_eV": {"+1": -2.31, "0": 1.96, "-1": 5.44, "-2": 11.83, "-3": 17.17}, "formation_energy_with_fermi_level_in_mid_gap_eV": 0.99, "growth_for_these_energies": {"favours_the_defect": "most", "chemical_potentials_from_elements_at_0_K_eV": {"As": 0.0, "Si": -4.7}, "in_equilibrium_with": ["elemental As", "solid Y₂SiO₅ from the Materials Project", "solid YAsO₄ from the Materials Project"]}, "capture_of_a_carrier": {"charge_before": -1, "captures": "hole", "zero_phonon_line_eV": 3.48, "relaxation_energy_eV": 1.54, "mean_phonon_energy_meV": 60, "huang_rhys_factor": 25.5, "classical_barrier_to_nonradiative_capture_eV": 0.61, "emission_peak_if_radiative_eV": 1.94, "emission_width_at_300_K_eV": 0.79}}, "ground_state": {"method": "r²SCAN", "program": "our DFT code", "energy_above_hull_meV_per_atom": 0, "magnetic_order": "none"}, "notes_on_the_results": {"notes": ["Aligned by the mean electrostatic potential, HSE06's valence-band top lies 0.82 eV below r²SCAN's, and its conduction-band bottom 0.33 eV above r²SCAN's, whose gap is 5.44 eV with the supercell's settings. Unless it is said below, a deep level stays put while those edges move, so its depth changes by that edge's shift.", "The formation energies and levels are from single points in our DFT code with r²SCAN, at the same k-point, on the structures that VASP relaxed: the perfect cell's and the defect's at charges of +1, 0, −1, −2 and −3. The elements' energies are our DFT code's too, as the chemical potentials are. The structures, the spins, the orbitals that decide which states count and the relaxation that follows a capture are VASP's. So are r²SCAN's own gap and band edges above, and the energy by which the perfect crystal traps a carrier, which therefore compares only roughly with the energies here.", "The level (+1/−1) takes more than one electron at once (negative U), and there the charge 0 lies 0.40 eV higher. The level (−1/−3) takes more than one electron at once (negative U), and there the charge −2 lies 0.52 eV higher.", "At a charge of +1, it has 4 O at 1.69 Å, where Si had 4 O at 1.63 Å. At a charge of −1, it has 4 O at 1.79 to 2.14 Å, where Si had 4 O at 1.63 Å, and lies 0.4 Å off the site, and one O atom has moved 1.2 Å off its site. At a charge of −3, it has 2 O at 1.83 to 1.88 Å, where Si had 4 O at 1.63 Å, and lies 0.6 Å off the site, and 2 O atoms have moved 1.2 to 1.4 Å off their sites.", "At a charge of −1 the defect can capture a hole from the valence-band top, which frees 3.48 eV. The atoms then move, by 3.2 amu^½ Å in mass-weighted distance, and give 1.54 eV to phonons, so the emission peaks at 1.94 eV. Of that relaxation, 0.41 eV is the correction for the cell's size, mostly for the ions' polarisation beyond it. The motion and its forces are only those within the cell. By the forces that set off that motion, the phonons' mean energy is 60 meV, and so the Huang–Rhys factor is 26. That makes the band 0.72 eV wide at half its height in the cold, and 0.79 eV at 300 K. The two states' parabolas cross 0.61 eV up, which is the classical barrier to capture without light. Any error in HSE06's gap passes into these energies. This capture is at the level (0/−1), 3.48 eV above the valence-band top and 3.11 eV below the conduction-band bottom. That isn't among the levels above, since the state at a charge of 0 misses being stable by 0.40 eV where it comes nearest. In that state, with one unpaired electron and 80% of the atoms' spin on one As and two O, it has 4 O at 1.73 to 1.92 Å, where Si had 4 O at 1.63 Å, and one O atom has moved 1.0 Å off its site. Stiff modes rule the phonons' mean energy, so the Huang–Rhys factor is a lower bound. The hole is taken from its band's edge, though by this method it first traps itself in this crystal, by 0.96 eV, which would lower the zero-phonon line by as much. In our tests in GaN, this method's emission peaks were 0.15 to 0.9 eV too low.", "O₂ is taken as no richer than at 1000 K and 1 bar, and all else is at 0 K. With the Fermi level less than 2.31 eV above the valence-band top, or less than 1.15 eV below the conduction-band bottom, its energy is below zero, so it would form until it had pushed the Fermi level back.", "The size correction reaches 1.8 eV, so the energy at a charge of −3 is less sure. Only the nearest neighbours are listed, so longer bonds may be left out. HSE06 often makes so wide a gap too narrow, by a few tenths of an eV or, in the widest, by over 2 eV, so levels may lie further from one edge or both than is given, and one just inside the true gap may be missed. The edges' error also passes into the formation energies of charged states, and of those with a shallow or localised carrier."]}, "run_times": {"this_property": ["Our DFT code, r²SCAN single point, 7 runs: from 4 s (11 atoms, 75 k-points) to 28 s (66 atoms, 1 k-point, spin-polarised, charged cell) on 4 vCPUs, summing to 1.9 min.", "Our DFT code, HSE06 single point with band energies (11 atoms, 36 k-points, bands at 2 k-points): 18 s on 16 vCPUs (AMD EPYC).", "Our DFT code, r²SCAN single point with band energies (11 atoms, 150 k-points, bands at 4 k-points): 4 s on 4 vCPUs (AMD EPYC).", "Our DFT code, r²SCAN DFPT Γ-point phonons, permittivity and Born charges with their ground state (11 atoms, 75 k-points, 75-point k-mesh for the density and further k-points of its own for the field's response): 20 s on 16 vCPUs (AMD EPYC).", "pydefect, finite-size charge corrections, 20 runs: 2 to 3 s each on 4 vCPUs (AMD EPYC), summing to 51 s.", "Its runs, timed or not, include those on the perfect crystal, and any on an element, but not those behind its hull of competing phases."]}}